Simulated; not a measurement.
{"formula": "MoNi12Sn3", "space_group": "P4/mmm", "property": "relaxed structure and formation energy", "method": {"name": "r²SCAN", "program": "dft", "known_error": "On alloys and other crystals with few anions or none in our tests, it missed measured formation enthalpies by 0.05 eV per atom and volumes by 1.5% on average. Its competing phases and elements may have used any of our builds. Put on one zero, their energies agreed within 0.13 meV per atom in nine of ten, but about one magnetic run in fifty ended in another state."}, "notes": ["A learned potential took the relaxation's first steps, and DFT finished it. No distortion of lower symmetry was looked for, except any that an order of spins or orbitals brings, so the crystal may be unstable against one.", "The values with spin–orbit coupling rest on a further run, with no atom moved and the spins started along c. All the others leave it out.", "The hull is built from a list of measured and predicted phases of these elements, in the same method. Most of those were relaxed by a learned potential and then loosely by DFT, which in a few left the potential's cell as it was.", "In our tests the cohesive energies of 22 transition metals missed by 0.4 eV per atom on average, and a compound carries its elements' errors in proportion.", "The states at the Fermi level are averaged over about 0.1 eV.", "A label such as Ni1 counts that element's sites, in the structure's order.", "The formation energy is relative to bcc Mo, ferromagnetic fcc Ni and grey Sn.", "Our list of phases has no other structure of this formula, so none was compared.", "r²SCAN puts grey tin, the reference for Sn, about 0.1 eV per atom too far below white tin, the metal (against the real difference in Mehl et al., arXiv:2010.07168). So a metal's formation energy can be about 0.1 eV too high for each Sn atom, as our fit to measured intermetallics also finds, with a wide scatter. That changes its energy above the hull only where elemental Sn is a competing phase."], "caution": "Some of these results are doubtful; see the notes after them.", "values": {"formation_energy_eV_per_atom": -0.09, "energy_above_hull_meV_per_atom": 25, "cohesive_energy_eV_per_atom": 4.54, "band_gap_eV": 0.0, "states_at_fermi_level_per_eV_per_atom": 0.58, "unenhanced_sommerfeld_coefficient_mJ_per_K2_per_mol_of_atoms": 1.38, "density_g_per_cm3": 9.75, "volume_Å3_per_atom": 12.31, "magnetic_order": "ferromagnetic", "kind_of_order_is_decided_in_this_method": false, "net_moment_μB_per_formula_unit": 0.67, "formation_energy_with_spin_orbit_eV_per_atom": -0.089, "band_gap_with_spin_orbit_eV": 0.0, "states_at_fermi_level_with_spin_orbit_per_eV_per_atom": 0.6, "dimensions_of_bonding": 3, "is_polar": false, "nearest_neighbours_Å": {"Mo–Ni": 2.51, "Ni–Ni": 2.51, "Ni–Sn": 2.59}, "neighbours": {"Mo": "12 Ni (8 at 2.51 and 4 at 2.59 Å) [cuboctahedron]", "Ni1": "8 Ni at 2.51 Å and 4 Mo at 2.59 Å [cuboctahedron]", "Ni2, Ni3 and Ni5": "4 Sn at 2.59 to 2.61 Å and 8 Ni at 2.59 to 2.63 Å [cuboctahedron]", "Ni4": "2 Mo at 2.51 Å, 8 Ni (2 at 2.51, 4 at 2.59 and 2 at 2.62 Å) and 2 Sn at 2.66 Å [cuboctahedron]", "Sn1 and Sn2": "12 Ni at 2.59 to 2.66 Å [cuboctahedron]"}, "shortest_distances_of_other_pairs_Å": {"Mo–Sn": 3.63, "Mo–Mo": 3.67, "Sn–Sn": 3.67}, "lowest_mixture_of_other_formulas": [{"formula": "Ni3Sn2", "space_group": "Pnma", "share_of_atoms": 0.469, "formation_energy_eV_per_atom": -0.215, "structure_is_from": "the Materials Project"}, {"formula": "Ni", "share_of_atoms": 0.281}, {"formula": "MoNi3", "space_group": "Pmmn", "share_of_atoms": 0.25, "formation_energy_eV_per_atom": -0.054, "structure_is_from": "the Materials Project"}], "energy_above_that_mixture_meV_per_atom": 25}, "structure": {"cell": {"a": 3.669, "c": 14.628}, "sites": [["Mo", "1a", 0, 0, 0], ["Ni", "1c", 0.5, 0.5, 0], ["Ni", "1d", 0.5, 0.5, 0.5], ["Ni", "2h", 0.5, 0.5, 0.2445], ["Ni", "4i", 0, 0.5, 0.1169], ["Ni", "4i", 0, 0.5, 0.373], ["Sn", "1b", 0, 0, 0.5], ["Sn", "2g", 0, 0, 0.2484]], "relaxed_in": "r²SCAN", "before_relaxation": {"source": "a calculated one from the Alexandria database", "space_group": "P4/mmm", "cell": {"a": 3.713, "c": 14.799}, "sites": [["Mo", "1a", 0, 0, 0], ["Ni", "1c", 0.5, 0.5, 0], ["Ni", "1d", 0.5, 0.5, 0.5], ["Ni", "2h", 0.5, 0.5, 0.2443], ["Ni", "4i", 0, 0.5, 0.1166], ["Ni", "4i", 0, 0.5, 0.3729], ["Sn", "1b", 0, 0, 0.5], ["Sn", "2g", 0, 0, 0.2483]]}}, "notes_on_the_results": {"notes": ["The magnetic order is undecided, since the lowest states are too close to rank with confidence. DFT often gives a metal weak moments that the real one lacks, so this one's may not be real."]}, "run_times": {"relaxation_and_ground_state": ["The learned potential PET-OMat, first guess at the structure, which DFT may not use (16 atoms): 9 s on 4 vCPUs (AMD EPYC).", "r²SCAN single point, 4 runs (16 atoms): from 29 s (50 k-points, spin-polarised) to 55 s (200 k-points, spin-polarised, light settings) on 4 vCPUs (Intel Xeon), summing to 2.8 min.", "r²SCAN single point, 13 runs (spin-polarised): from 17 s (16 atoms, 256 k-points, light settings) to 3.9 min (64 atoms, 64 k-points, light settings) on 16 vCPUs, summing to 14 min.", "r²SCAN relaxation (16 atoms, 196 k-points, spin-polarised, 6 steps): 13 s on 16 vCPUs (AMD EPYC).", "r²SCAN single point with band energies (16 atoms, 1,296 k-points, bands at 123 k-points, spin-polarised): 35 s on 16 vCPUs (AMD EPYC).", "r²SCAN single point with density of states (16 atoms, 98 k-points, 784-point k-mesh for the density of states, spin-polarised): 27 s on 16 vCPUs (Intel Xeon).", "r²SCAN+SOC single point with density of states (16 atoms, 98 k-points, 784-point k-mesh for the density of states): 99 s on 16 vCPUs (Intel Xeon).", "Together these used 4.8 vCPU-hours."]}}